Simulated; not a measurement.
{"formula": "Ba4Au3Ge20", "space_group": "Pm-3n", "property": "a calculation that gave no result", "of": "relaxed structure and ground state", "method": {"name": "rev-vdW-DF2", "program": "VASP 6.6.1", "in_general": "The crystal is relaxed with density functional theory in VASP, a plane-wave PAW code, using rev-vdW-DF2, a nonlocal van der Waals functional, with spin. DFT starts from a learned potential's guess (PET-MAD or PET-OMat) where that lies near the starting structure, and from the starting structure too where the guess goes far. A few collinear magnetic orders are tried wherever a moment survives, and the relaxation keeps the starting symmetry unless such an order lowers it. All this is at 0 K, for perfectly ordered crystals, without zero-point energy, spin–orbit coupling or a Hubbard U. VASP gives the energies, forces and stresses, and our own optimiser moves the atoms and the cell, with the stress corrected for the finite cutoff."}, "notes": ["Its times may leave out other runs that it had begun."], "structure": {"relaxed_in": null, "starting_structure": "a calculated one from the Materials Project", "before_relaxation": {"space_group": "Pm-3n", "cell": {"a": 11.004}, "sites": [["Ba", "2a", 0, 0, 0], ["Ba", "6c", 0.25, 0, 0.5], ["Au", "6d", 0.25, 0.5, 0], ["Ge", "16i", 0.1831, 0.1831, 0.1831], ["Ge", "24k", 0, 0.1167, 0.3086]]}}, "notes_on_the_results": {"notes": ["It was stopped before it finished."]}, "run_times": {"this_calculation": ["The learned potential PET-MAD, first guess at the structure, which DFT may not use (54 atoms): 13 s on 4 vCPUs (AMD EPYC).", "VASP, rev-vdW-DF2 single point, 2 runs (54 atoms): 12 min (4 k-points, spin-polarised, light settings) and 26 min (54 k-points) on 32 vCPUs.", "The learned potential PET-OMat, finite-difference Hessian to precondition DFT's relaxation, 2 runs (54 atoms): 9 to 11 s each on 4 vCPUs (AMD EPYC).", "VASP, rev-vdW-DF2 relaxation (54 atoms, 3×3×3 k-mesh, 19 steps): 2.4 h on 32 vCPUs (AMD EPYC).", "VASP, rev-vdW-DF2 relaxation, unfinished (54 atoms, 54 k-points): 10 h on 32 vCPUs (AMD EPYC).", "Together these used 417 vCPU-hours."]}}